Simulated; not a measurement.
{"material": "amorphous Sc₂Ti₂O₇ on 4H-SiC", "family": "amorphous insulators on GaN and silicon carbide", "design": {"channel": "4H-SiC", "host": "Ti", "guest": "Sc", "share": 0.5, "nitrogen": 0}, "what": "one periodic stack of amorphous Sc₂Ti₂O₇ and 4H-SiC(0001), with two interfaces", "formula": "Sc18Ti18C120H24O75Si120", "method": "Quenched from the melt with the learned potential PET-MAD, and partly relaxed in r²SCAN with the channel's inner planes held. The barriers use this stack's line-up, HSE06 edges for the channel, and dielectric-dependent PBE0 edges for the vibrating glass. The channel is two mirrored halves, whose backs are capped with hydrogen and face each other across a gap.", "check_against_measurements": {"summary": "Barriers for holes were compared with 18 photoemission values from three groups, mostly of simple oxides on GaN. A change of insulator within one group's values was 0.63 eV off, against 1.03 eV for predicting no change, but among the metal oxides alone it was hardly better than predicting no change. Barriers for electrons failed the same check (1.6 eV off, no better than no change), and oxynitrides, the interface's own dipole and the other properties are unchecked.", "properties": {"barrier for holes": {"bar": "missed, with an error in a change of 0.63 eV, where 0.5 was allowed and predicting no change gives 1.03", "least_change_taken_as_resolved": "0.65 eV"}}, "failed": {"barrier for electrons": "an error in a change of 1.63 eV, against a bar of 0.50 and 1.60 for predicting no change"}}, "known_limit": "Against 12 measured cases on GaN and SiC, ten of this method's conduction edges were within about 0.8 eV, as often high as low. MgO's was about 3 eV too low, and that of an oxide of Al and Ti 1.5 eV too high. So a change in the barrier for electrons between insulators was no better than predicting none.", "caveats": ["By our own rule, a cell is partly crystallised if its cations' strongest Bragg peak is over half a perfect crystal's. Glassy ones have 0.15 to 0.4 of it, and some lie between.", "The hybrid's gaps of these glasses can miss those of real films by about 2 eV either way. Silica's is 9.9 eV against a measured 8.9 (Afanas'ev and Stesmans, 2000), and MgO's barriers on GaN are 2.3 eV for holes and 0.1 for electrons, against a measured 1.2 and 2.8 (Supardan and colleagues, 2019)."], "quench_ps": 13.8, "partly_crystallised": false, "strongest_bragg_peak_of_the_cations": 0.36, "barriers_ev": {"electrons": -0.266, "holes": 2.214}, "r2scan_gap_at_one_k_point_ev": 0.914, "largest_force_left_ev_angstrom": 0.142, "structure_from_learned_potential": {"lattice_angstrom": [[9.228, 5.328, 0.0], [-9.228, 5.328, 0.0], [0.0, 0.0, 45.018]], "sites_fractional": [["Si", 0.9967, 0.4984, 0.6099], ["Si", 0.1641, 0.8353, 0.6087], ["Si", 0.9953, 0.9977, 0.608], ["Si", 0.1618, 0.331, 0.6089], ["Si", 0.3296, 0.6663, 0.6102], ["Si", 0.3286, 0.163, 0.6094], ["Si", 0.4975, 0.4988, 0.609], ["Si", 0.6642, 0.8313, 0.6094], ["Si", 0.4975, 0.9999, 0.6108], ["Si", 0.6649, 0.3353, 0.6088], ["Si", 0.8295, 0.6653, 0.6088], ["Si", 0.832, 0.1661, 0.609], ["C", 0.1636, 0.6663, 0.5958], ["C", 0.3323, 1.0, 0.5949], ["C", 0.1632, 0.1649, 0.5948], ["C", 0.3304, 0.4989, 0.5956], ["C", 0.4977, 0.8325, 0.596], ["C", 0.4961, 0.3312, 0.5954], ["C", 0.6634, 0.6649, 0.5946], ["C", 0.8297, 0.9987, 0.5948], ["C", 0.6651, 0.1673, 0.5958], ["C", 0.8322, 0.5005, 0.5949], ["C", 0.9957, 0.8317, 0.5946], ["C", 0.9977, 0.3331, 0.5947], ["Si", 0.1662, 0.6665, 0.5534], ["Si", 0.3335, 0.0001, 0.5531], ["Si", 0.1661, 0.1663, 0.5529], ["Si", 0.3329, 0.5, 0.5533], ["Si", 0.4994, 0.8332, 0.5536], ["Si", 0.4991, 0.3327, 0.5531], ["Si", 0.6659, 0.6663, 0.5529], ["Si", 0.8325, 0.9998, 0.5529], ["Si", 0.6663, 0.1667, 0.5534], ["Si", 0.8334, 0.5002, 0.553], ["Si", 0.9991, 0.8329, 0.5528], ["Si", 0.9996, 0.3334, 0.553], ["C", 0.1667, 0.5, 0.5389], ["C", 0.3333, 0.8333, 0.5389], ["C", 0.1667, 1.0, 0.5389], ["C", 0.3333, 0.3333, 0.5389], ["C", 0.5, 0.6667, 0.5389], ["C", 0.5, 0.1667, 0.5389], ["C", 0.6667, 0.5, 0.5389], ["C", 0.8333, 0.8333, 0.5389], ["C", 0.6667, 1.0, 0.5389], ["C", 0.8333, 0.3333, 0.5389], ["C", 0.0, 0.6667, 0.5389], ["C", 0.0, 0.1667, 0.5389], ["Si", 0.1667, 0.5, 0.4969], ["Si", 0.3333, 0.8333, 0.4969], ["Si", 0.1667, 1.0, 0.4969], ["Si", 0.3333, 0.3333, 0.4969], ["Si", 0.5, 0.6667, 0.4969], ["Si", 0.5, 0.1667, 0.4969], ["Si", 0.6667, 0.5, 0.4969], ["Si", 0.8333, 0.8333, 0.4969], ["Si", 0.6667, 1.0, 0.4969], ["Si", 0.8333, 0.3333, 0.4969], ["Si", 0.0, 0.6667, 0.4969], ["Si", 0.0, 0.1667, 0.4969], ["C", 0.1667, 0.6667, 0.4829], ["C", 0.3333, 0.0, 0.4829], ["C", 0.1667, 0.1667, 0.4829], ["C", 0.3333, 0.5, 0.4829], ["C", 0.5, 0.8333, 0.4829], ["C", 0.5, 0.3333, 0.4829], ["C", 0.6667, 0.6667, 0.4829], ["C", 0.8333, 0.0, 0.4829], ["C", 0.6667, 0.1667, 0.4829], ["C", 0.8333, 0.5, 0.4829], ["C", 0.0, 0.8333, 0.4829], ["C", 0.0, 0.3333, 0.4829], ["Si", 0.1667, 0.6667, 0.4409], ["Si", 0.3333, 0.0, 0.4409], ["Si", 0.1667, 0.1667, 0.4409], ["Si", 0.3333, 0.5, 0.4409], ["Si", 0.5, 0.8333, 0.4409], ["Si", 0.5, 0.3333, 0.4409], ["Si", 0.6667, 0.6667, 0.4409], ["Si", 0.8333, 0.0, 0.4409], ["Si", 0.6667, 0.1667, 0.4409], ["Si", 0.8333, 0.5, 0.4409], ["Si", 0.0, 0.8333, 0.4409], ["Si", 0.0, 0.3333, 0.4409], ["C", 1.0, 0.5, 0.4271], ["C", 0.1667, 0.8333, 0.4271], ["C", 0.0, 0.0, 0.4271], ["C", 0.1667, 0.3333, 0.4271], ["C", 0.3333, 0.6667, 0.4271], ["C", 0.3333, 0.1667, 0.4271], ["C", 0.5, 0.5, 0.4271], ["C", 0.6667, 0.8333, 0.4271], ["C", 0.5, 1.0, 0.4271], ["C", 0.6667, 0.3333, 0.4271], ["C", 0.8333, 0.6667, 0.4271], ["C", 0.8333, 0.1667, 0.4271], ["Si", 1.0, 0.5, 0.385], ["Si", 0.1667, 0.8333, 0.385], ["Si", 0.0, 0.0, 0.385], ["Si", 0.1667, 0.3333, 0.385], ["Si", 0.3333, 0.6667, 0.385], ["Si", 0.3333, 0.1667, 0.385], ["Si", 0.5, 0.5, 0.385], ["Si", 0.6667, 0.8333, 0.385], ["Si", 0.5, 1.0, 0.385], ["Si", 0.6667, 0.3333, 0.385], ["Si", 0.8333, 0.6667, 0.385], ["Si", 0.8333, 0.1667, 0.385], ["C", 0.1667, 0.6667, 0.371], ["C", 0.3333, 0.0, 0.371], ["C", 0.1667, 0.1667, 0.371], ["C", 0.3333, 0.5, 0.371], ["C", 0.5, 0.8333, 0.371], ["C", 0.5, 0.3333, 0.371], ["C", 0.6667, 0.6667, 0.371], ["C", 0.8333, 0.0, 0.371], ["C", 0.6667, 0.1667, 0.371], ["C", 0.8333, 0.5, 0.371], ["C", 0.0, 0.8333, 0.371], ["C", 0.0, 0.3333, 0.371], ["H", 0.1667, 0.6667, 0.3472], ["H", 0.3333, 0.0, 0.3472], ["H", 0.1667, 0.1667, 0.3472], ["H", 0.3333, 0.5, 0.3472], ["H", 0.5, 0.8333, 0.3472], ["H", 0.5, 0.3333, 0.3472], ["H", 0.6667, 0.6667, 0.3472], ["H", 0.8333, 0.0, 0.3472], ["H", 0.6667, 0.1667, 0.3472], ["H", 0.8333, 0.5, 0.3472], ["H", 0.0, 0.8333, 0.3472], ["H", 0.0, 0.3333, 0.3472], ["Si", 0.0042, 0.5034, 0.9995], ["Si", 0.1659, 0.8362, 0.9985], ["Si", 0.0013, 0.0059, 0.0], ["Si", 0.1702, 0.3395, 0.0003], ["Si", 0.3389, 0.6704, 0.0028], ["Si", 0.3337, 0.1692, 0.002], ["Si", 0.5044, 0.5082, 0.9992], ["Si", 0.6695, 0.8389, 0.0007], ["Si", 0.5004, 0.0034, 0.0007], ["Si", 0.6693, 0.3367, 0.9992], ["Si", 0.8338, 0.6691, 0.9997], ["Si", 0.8338, 0.1668, 0.9999], ["C", 0.1688, 0.6702, 0.0136], ["C", 0.3322, 0.0005, 0.0142], ["C", 0.1673, 0.171, 0.0144], ["C", 0.3367, 0.5026, 0.0149], ["C", 0.5035, 0.8382, 0.0147], ["C", 0.5034, 0.3386, 0.0134], ["C", 0.6698, 0.6717, 0.0143], ["C", 0.835, 0.0028, 0.0147], ["C", 0.6684, 0.1704, 0.0137], ["C", 0.8367, 0.503, 0.0129], ["C", 0.0005, 0.8367, 0.0131], ["C", 0.0008, 0.3359, 0.0134], ["Si", 0.1666, 0.6674, 0.0558], ["Si", 0.3327, 0.9995, 0.056], ["Si", 0.1664, 0.1674, 0.0561], ["Si", 0.3341, 0.5, 0.0563], ["Si", 0.5009, 0.8343, 0.0564], ["Si", 0.501, 0.3347, 0.0556], ["Si", 0.6673, 0.6676, 0.0559], ["Si", 0.8336, 0.0003, 0.0562], ["Si", 0.667, 0.1675, 0.0557], ["Si", 0.8339, 0.5003, 0.0555], ["Si", 1.0, 0.834, 0.0555], ["Si", 0.9999, 0.3338, 0.0557], ["C", 0.1667, 0.5, 0.0698], ["C", 0.3333, 0.8333, 0.0698], ["C", 0.1667, 1.0, 0.0698], ["C", 0.3333, 0.3333, 0.0698], ["C", 0.5, 0.6667, 0.0698], ["C", 0.5, 0.1667, 0.0698], ["C", 0.6667, 0.5, 0.0698], ["C", 0.8333, 0.8333, 0.0698], ["C", 0.6667, 1.0, 0.0698], ["C", 0.8333, 0.3333, 0.0698], ["C", 0.0, 0.6667, 0.0698], ["C", 0.0, 0.1667, 0.0698], ["Si", 0.1667, 0.5, 0.1119], ["Si", 0.3333, 0.8333, 0.1119], ["Si", 0.1667, 1.0, 0.1119], ["Si", 0.3333, 0.3333, 0.1119], ["Si", 0.5, 0.6667, 0.1119], ["Si", 0.5, 0.1667, 0.1119], ["Si", 0.6667, 0.5, 0.1119], ["Si", 0.8333, 0.8333, 0.1119], ["Si", 0.6667, 1.0, 0.1119], ["Si", 0.8333, 0.3333, 0.1119], ["Si", 0.0, 0.6667, 0.1119], ["Si", 0.0, 0.1667, 0.1119], ["C", 0.1667, 0.6667, 0.1259], ["C", 0.3333, 0.0, 0.1259], ["C", 0.1667, 0.1667, 0.1259], ["C", 0.3333, 0.5, 0.1259], ["C", 0.5, 0.8333, 0.1259], ["C", 0.5, 0.3333, 0.1259], ["C", 0.6667, 0.6667, 0.1259], ["C", 0.8333, 0.0, 0.1259], ["C", 0.6667, 0.1667, 0.1259], ["C", 0.8333, 0.5, 0.1259], ["C", 0.0, 0.8333, 0.1259], ["C", 0.0, 0.3333, 0.1259], ["Si", 0.1667, 0.6667, 0.1678], ["Si", 0.3333, 0.0, 0.1678], ["Si", 0.1667, 0.1667, 0.1678], ["Si", 0.3333, 0.5, 0.1678], ["Si", 0.5, 0.8333, 0.1678], ["Si", 0.5, 0.3333, 0.1678], ["Si", 0.6667, 0.6667, 0.1678], ["Si", 0.8333, 0.0, 0.1678], ["Si", 0.6667, 0.1667, 0.1678], ["Si", 0.8333, 0.5, 0.1678], ["Si", 0.0, 0.8333, 0.1678], ["Si", 0.0, 0.3333, 0.1678], ["C", 1.0, 0.5, 0.1817], ["C", 0.1667, 0.8333, 0.1817], ["C", 0.0, 0.0, 0.1817], ["C", 0.1667, 0.3333, 0.1817], ["C", 0.3333, 0.6667, 0.1817], ["C", 0.3333, 0.1667, 0.1817], ["C", 0.5, 0.5, 0.1817], ["C", 0.6667, 0.8333, 0.1817], ["C", 0.5, 1.0, 0.1817], ["C", 0.6667, 0.3333, 0.1817], ["C", 0.8333, 0.6667, 0.1817], ["C", 0.8333, 0.1667, 0.1817], ["Si", 1.0, 0.5, 0.2237], ["Si", 0.1667, 0.8333, 0.2237], ["Si", 0.0, 0.0, 0.2237], ["Si", 0.1667, 0.3333, 0.2237], ["Si", 0.3333, 0.6667, 0.2237], ["Si", 0.3333, 0.1667, 0.2237], ["Si", 0.5, 0.5, 0.2237], ["Si", 0.6667, 0.8333, 0.2237], ["Si", 0.5, 1.0, 0.2237], ["Si", 0.6667, 0.3333, 0.2237], ["Si", 0.8333, 0.6667, 0.2237], ["Si", 0.8333, 0.1667, 0.2237], ["C", 0.1667, 0.6667, 0.2377], ["C", 0.3333, 0.0, 0.2377], ["C", 0.1667, 0.1667, 0.2377], ["C", 0.3333, 0.5, 0.2377], ["C", 0.5, 0.8333, 0.2377], ["C", 0.5, 0.3333, 0.2377], ["C", 0.6667, 0.6667, 0.2377], ["C", 0.8333, 0.0, 0.2377], ["C", 0.6667, 0.1667, 0.2377], ["C", 0.8333, 0.5, 0.2377], ["C", 0.0, 0.8333, 0.2377], ["C", 0.0, 0.3333, 0.2377], ["H", 0.1667, 0.6667, 0.2615], ["H", 0.3333, 0.0, 0.2615], ["H", 0.1667, 0.1667, 0.2615], ["H", 0.3333, 0.5, 0.2615], ["H", 0.5, 0.8333, 0.2615], ["H", 0.5, 0.3333, 0.2615], ["H", 0.6667, 0.6667, 0.2615], ["H", 0.8333, 0.0, 0.2615], ["H", 0.6667, 0.1667, 0.2615], ["H", 0.8333, 0.5, 0.2615], ["H", 0.0, 0.8333, 0.2615], ["H", 0.0, 0.3333, 0.2615], ["O", 0.9825, 0.324, 0.8074], ["Ti", 0.7821, 0.5823, 0.7705], ["O", 0.9878, 0.3147, 0.6925], ["Ti", 0.6742, 0.5092, 0.6725], ["O", 0.7721, 0.4615, 0.6981], ["Sc", 0.4686, 0.9846, 0.6898], ["O", 0.3043, 0.1819, 0.8004], ["O", 0.6774, 0.6713, 0.6917], ["O", 0.6715, 0.3376, 0.9623], ["O", 0.6963, 0.9989, 0.9095], ["O", 0.2331, 0.4575, 0.911], ["O", 0.1469, 0.1527, 0.6897], ["Ti", 0.8697, 0.8453, 0.8227], ["O", 0.3493, 0.4826, 0.8123], ["O", 0.3124, 0.1575, 0.646], ["O", 0.4743, 0.0429, 0.9107], ["Ti", 0.4308, 0.4958, 0.9054], ["Ti", 0.1646, 0.9886, 0.6713], ["O", 0.8913, 0.3402, 0.91], ["O", 0.2608, 0.9511, 0.6994], ["O", 0.3486, 0.6672, 0.9662], ["O", 0.581, 0.8368, 0.8333], ["O", 0.0043, 0.0247, 0.9636], ["O", 0.2105, 0.8444, 0.8743], ["O", 0.4859, 0.8259, 0.7014], ["Ti", 0.9579, 0.1483, 0.8301], ["O", 0.1068, 0.5094, 0.8615], ["O", 0.9013, 0.6836, 0.7431], ["Sc", 0.0462, 0.6582, 0.8553], ["O", 0.2173, 0.0155, 0.914], ["O", 0.4993, 0.4949, 0.6459], ["O", 0.8468, 0.9959, 0.6921], ["O", 0.5018, 0.3589, 0.6955], ["O", 0.1119, 0.6369, 0.7066], ["Sc", 0.7091, 0.8397, 0.8803], ["O", 0.6749, 0.3564, 0.6452], ["O", 0.5279, 0.7057, 0.9129], ["O", 0.5224, 0.5374, 0.9634], ["Ti", 0.8271, 0.837, 0.6738], ["O", 0.3382, 0.1754, 0.8604], ["Sc", 0.8139, 0.3174, 0.6728], ["Ti", 0.1941, 0.5424, 0.9428], ["O", 0.816, 0.6629, 0.6455], ["O", 0.6696, 0.1923, 0.8058], ["O", 0.8433, 0.2023, 0.855], ["O", 0.9908, 0.4867, 0.6462], ["Ti", 0.6864, 0.6853, 0.94], ["O", 0.6436, 0.3238, 0.901], ["Ti", 0.5589, 0.999, 0.8236], ["Ti", 0.8339, 0.3581, 0.8184], ["Ti", 0.5912, 0.2966, 0.7212], ["O", 0.4969, 0.0037, 0.9647], ["O", 0.177, 0.8337, 0.7559], ["Ti", 0.3428, 0.0314, 0.8795], ["O", 0.9289, 0.0151, 0.8014], ["O", 0.8225, 0.8509, 0.918], ["O", 0.3287, 0.1663, 0.966], ["Sc", 0.1928, 0.8538, 0.797], ["O", 0.6296, 0.4071, 0.7584], ["O", 0.833, 0.1495, 0.9639], ["O", 0.0186, 0.5087, 0.962], ["O", 0.8828, 0.9735, 0.8549], ["Sc", 0.3228, 0.3349, 0.6737], ["O", 0.0092, 0.1555, 0.9133], ["O", 0.3858, 0.3146, 0.9185], ["O", 0.9765, 0.6591, 0.9062], ["O", 0.8206, 0.6582, 0.963], ["O", 0.5257, 0.0583, 0.858], ["Sc", 0.039, 0.3303, 0.8851], ["O", 0.3209, 0.5012, 0.6926], ["Sc", 0.4966, 0.2138, 0.7846], ["O", 0.6477, 0.1821, 0.7005], ["O", 0.7295, 0.6988, 0.795], ["Sc", 0.698, 0.1741, 0.8892], ["Sc", 0.6506, 0.4689, 0.8661], ["O", 0.1799, 0.3582, 0.964], ["Ti", 0.1423, 0.8109, 0.9208], ["O", 0.4657, 0.1476, 0.744], ["Sc", 0.491, 0.2075, 0.9363], ["Sc", 0.1744, 0.4957, 0.8211], ["Ti", 0.0862, 0.7744, 0.7207], ["Sc", 0.4911, 0.687, 0.6765], ["O", 0.7243, 0.6907, 0.8532], ["O", 0.5462, 0.4011, 0.8247], ["O", 0.9874, 0.993, 0.6449], ["Ti", 0.9878, 0.1622, 0.6745], ["O", 0.2586, 0.7253, 0.9224], ["O", 0.155, 0.3242, 0.6455], ["O", 0.1609, 0.8545, 0.6443], ["O", 0.6533, 0.5567, 0.9103], ["O", 0.8419, 0.1706, 0.6455], ["O", 0.9914, 0.846, 0.6918], ["Sc", 0.1553, 0.5232, 0.6777], ["Ti", 0.8565, 0.0327, 0.9361], ["O", 0.4968, 0.0032, 0.6464], ["O", 0.6702, 0.823, 0.6457], ["Sc", 0.1863, 0.1782, 0.9357], ["O", 0.45, 0.4888, 0.8668], ["O", 0.8668, 0.5002, 0.7932], ["Ti", 0.3388, 0.3001, 0.8302], ["O", 0.1489, 0.829, 0.9623], ["O", 0.0161, 0.8112, 0.8254], ["O", 0.1692, 0.6778, 0.817], ["O", 0.1363, 0.2657, 0.8461], ["Sc", 0.5523, 0.624, 0.8229], ["O", 0.4086, 0.9783, 0.8031], ["Sc", 0.8253, 0.4681, 0.9275], ["O", 0.8297, 0.468, 0.8513], ["O", 0.6719, 0.8458, 0.9637], ["O", 0.3235, 0.6594, 0.6465], ["Sc", 0.488, 0.8662, 0.9327]]}, "structure_after_r2scan": {"lattice_angstrom": [[9.228, 5.328, 0.0], [-9.228, 5.328, 0.0], [0.0, 0.0, 45.018]], "sites_fractional": [["Si", 0.9971, 0.4974, 0.6092], ["Si", 0.1639, 0.834, 0.6081], ["Si", 0.9952, 0.9964, 0.6075], ["Si", 0.162, 0.3301, 0.6084], ["Si", 0.33, 0.6651, 0.6096], ["Si", 0.3284, 0.1615, 0.6089], ["Si", 0.4975, 0.4974, 0.6085], ["Si", 0.6642, 0.8301, 0.6089], ["Si", 0.4972, 0.9984, 0.6106], ["Si", 0.665, 0.3341, 0.6081], ["Si", 0.8296, 0.6641, 0.6081], ["Si", 0.8322, 0.165, 0.6085], ["C", 0.1639, 0.6656, 0.5956], ["C", 0.3324, 0.9988, 0.5947], ["C", 0.1631, 0.1638, 0.5947], ["C", 0.3306, 0.4979, 0.5954], ["C", 0.4979, 0.8317, 0.5958], ["C", 0.496, 0.33, 0.5952], ["C", 0.6633, 0.6638, 0.5944], ["C", 0.8297, 0.9976, 0.5947], ["C", 0.6649, 0.1659, 0.5958], ["C", 0.8323, 0.4996, 0.5946], ["C", 0.9957, 0.8307, 0.5943], ["C", 0.9979, 0.332, 0.5944], ["Si", 0.1662, 0.6664, 0.5533], ["Si", 0.3336, 0.9999, 0.553], ["Si", 0.166, 0.1661, 0.5528], ["Si", 0.3329, 0.4997, 0.5532], ["Si", 0.4995, 0.833, 0.5535], ["Si", 0.4991, 0.3324, 0.553], ["Si", 0.6658, 0.666, 0.5528], ["Si", 0.8325, 0.9995, 0.5528], ["Si", 0.6662, 0.1664, 0.5533], ["Si", 0.8335, 0.5001, 0.5528], ["Si", 0.999, 0.8326, 0.5526], ["Si", 0.9997, 0.3332, 0.5528], ["C", 0.1667, 0.5, 0.5389], ["C", 0.3333, 0.8333, 0.5389], ["C", 0.1667, 1.0, 0.5389], ["C", 0.3333, 0.3333, 0.5389], ["C", 0.5, 0.6667, 0.5389], ["C", 0.5, 0.1667, 0.5389], ["C", 0.6667, 0.5, 0.5389], ["C", 0.8333, 0.8333, 0.5389], ["C", 0.6667, 1.0, 0.5389], ["C", 0.8333, 0.3333, 0.5389], ["C", 0.0, 0.6667, 0.5389], ["C", 0.0, 0.1667, 0.5389], ["Si", 0.1667, 0.5, 0.4969], ["Si", 0.3333, 0.8333, 0.4969], ["Si", 0.1667, 1.0, 0.4969], ["Si", 0.3333, 0.3333, 0.4969], ["Si", 0.5, 0.6667, 0.4969], ["Si", 0.5, 0.1667, 0.4969], ["Si", 0.6667, 0.5, 0.4969], ["Si", 0.8333, 0.8333, 0.4969], ["Si", 0.6667, 1.0, 0.4969], ["Si", 0.8333, 0.3333, 0.4969], ["Si", 0.0, 0.6667, 0.4969], ["Si", 0.0, 0.1667, 0.4969], ["C", 0.1667, 0.6667, 0.4829], ["C", 0.3333, 0.0, 0.4829], ["C", 0.1667, 0.1667, 0.4829], ["C", 0.3333, 0.5, 0.4829], ["C", 0.5, 0.8333, 0.4829], ["C", 0.5, 0.3333, 0.4829], ["C", 0.6667, 0.6667, 0.4829], ["C", 0.8333, 0.0, 0.4829], ["C", 0.6667, 0.1667, 0.4829], ["C", 0.8333, 0.5, 0.4829], ["C", 0.0, 0.8333, 0.4829], ["C", 0.0, 0.3333, 0.4829], ["Si", 0.1667, 0.6667, 0.4409], ["Si", 0.3333, 0.0, 0.4409], ["Si", 0.1667, 0.1667, 0.4409], ["Si", 0.3333, 0.5, 0.4409], ["Si", 0.5, 0.8333, 0.4409], ["Si", 0.5, 0.3333, 0.4409], ["Si", 0.6667, 0.6667, 0.4409], ["Si", 0.8333, 0.0, 0.4409], ["Si", 0.6667, 0.1667, 0.4409], ["Si", 0.8333, 0.5, 0.4409], ["Si", 0.0, 0.8333, 0.4409], ["Si", 0.0, 0.3333, 0.4409], ["C", 1.0, 0.5, 0.4271], ["C", 0.1667, 0.8333, 0.4271], ["C", 0.0, 0.0, 0.4271], ["C", 0.1667, 0.3333, 0.4271], ["C", 0.3333, 0.6667, 0.4271], ["C", 0.3333, 0.1667, 0.4271], ["C", 0.5, 0.5, 0.4271], ["C", 0.6667, 0.8333, 0.4271], ["C", 0.5, 1.0, 0.4271], ["C", 0.6667, 0.3333, 0.4271], ["C", 0.8333, 0.6667, 0.4271], ["C", 0.8333, 0.1667, 0.4271], ["Si", 1.0, 0.5, 0.385], ["Si", 0.1667, 0.8333, 0.385], ["Si", 0.0, 0.0, 0.385], ["Si", 0.1667, 0.3333, 0.385], ["Si", 0.3333, 0.6667, 0.385], ["Si", 0.3333, 0.1667, 0.385], ["Si", 0.5, 0.5, 0.385], ["Si", 0.6667, 0.8333, 0.385], ["Si", 0.5, 1.0, 0.385], ["Si", 0.6667, 0.3333, 0.385], ["Si", 0.8333, 0.6667, 0.385], ["Si", 0.8333, 0.1667, 0.385], ["C", 0.1667, 0.6667, 0.371], ["C", 0.3333, 0.0, 0.371], ["C", 0.1667, 0.1667, 0.371], ["C", 0.3333, 0.5, 0.371], ["C", 0.5, 0.8333, 0.371], ["C", 0.5, 0.3333, 0.371], ["C", 0.6667, 0.6667, 0.371], ["C", 0.8333, 0.0, 0.371], ["C", 0.6667, 0.1667, 0.371], ["C", 0.8333, 0.5, 0.371], ["C", 0.0, 0.8333, 0.371], ["C", 0.0, 0.3333, 0.371], ["H", 0.1667, 0.6667, 0.3472], ["H", 0.3333, 0.0, 0.3472], ["H", 0.1667, 0.1667, 0.3472], ["H", 0.3333, 0.5, 0.3472], ["H", 0.5, 0.8333, 0.3472], ["H", 0.5, 0.3333, 0.3472], ["H", 0.6667, 0.6667, 0.3472], ["H", 0.8333, 0.0, 0.3472], ["H", 0.6667, 0.1667, 0.3472], ["H", 0.8333, 0.5, 0.3472], ["H", 0.0, 0.8333, 0.3472], ["H", 0.0, 0.3333, 0.3472], ["Si", 0.0043, 0.5012, 0.9995], ["Si", 0.1663, 0.8338, 0.9986], ["Si", 0.0022, 0.0036, 0.0], ["Si", 0.1705, 0.3375, 0.0002], ["Si", 0.3389, 0.6684, 0.0026], ["Si", 0.3346, 0.1671, 0.0016], ["Si", 0.5042, 0.5057, 0.9991], ["Si", 0.6697, 0.8369, 0.0006], ["Si", 0.5007, 0.0015, 0.0004], ["Si", 0.6698, 0.3345, 0.9993], ["Si", 0.8346, 0.6671, 0.9998], ["Si", 0.8341, 0.1648, 0.9996], ["C", 0.1692, 0.6683, 0.0135], ["C", 0.3328, 0.9989, 0.0141], ["C", 0.1684, 0.1695, 0.014], ["C", 0.3369, 0.501, 0.0147], ["C", 0.5035, 0.8364, 0.0145], ["C", 0.5036, 0.3367, 0.0131], ["C", 0.6699, 0.6697, 0.0141], ["C", 0.8356, 0.0011, 0.0144], ["C", 0.6688, 0.1683, 0.0135], ["C", 0.8371, 0.5012, 0.0129], ["C", 0.0011, 0.8349, 0.013], ["C", 0.0009, 0.3338, 0.0133], ["Si", 0.1667, 0.667, 0.0558], ["Si", 0.3327, 0.9991, 0.0559], ["Si", 0.1666, 0.1672, 0.056], ["Si", 0.3341, 0.4996, 0.0562], ["Si", 0.5008, 0.834, 0.0563], ["Si", 0.5009, 0.3343, 0.0556], ["Si", 0.6672, 0.6673, 0.0559], ["Si", 0.8336, 0.9999, 0.0561], ["Si", 0.667, 0.167, 0.0557], ["Si", 0.834, 0.4999, 0.0556], ["Si", 0.0, 0.8337, 0.0555], ["Si", 0.9999, 0.3332, 0.0556], ["C", 0.1667, 0.5, 0.0698], ["C", 0.3333, 0.8333, 0.0698], ["C", 0.1667, 1.0, 0.0698], ["C", 0.3333, 0.3333, 0.0698], ["C", 0.5, 0.6667, 0.0698], ["C", 0.5, 0.1667, 0.0698], ["C", 0.6667, 0.5, 0.0698], ["C", 0.8333, 0.8333, 0.0698], ["C", 0.6667, 1.0, 0.0698], ["C", 0.8333, 0.3333, 0.0698], ["C", 0.0, 0.6667, 0.0698], ["C", 0.0, 0.1667, 0.0698], ["Si", 0.1667, 0.5, 0.1119], ["Si", 0.3333, 0.8333, 0.1119], ["Si", 0.1667, 1.0, 0.1119], ["Si", 0.3333, 0.3333, 0.1119], ["Si", 0.5, 0.6667, 0.1119], ["Si", 0.5, 0.1667, 0.1119], ["Si", 0.6667, 0.5, 0.1119], ["Si", 0.8333, 0.8333, 0.1119], ["Si", 0.6667, 1.0, 0.1119], ["Si", 0.8333, 0.3333, 0.1119], ["Si", 0.0, 0.6667, 0.1119], ["Si", 0.0, 0.1667, 0.1119], ["C", 0.1667, 0.6667, 0.1259], ["C", 0.3333, 0.0, 0.1259], ["C", 0.1667, 0.1667, 0.1259], ["C", 0.3333, 0.5, 0.1259], ["C", 0.5, 0.8333, 0.1259], ["C", 0.5, 0.3333, 0.1259], ["C", 0.6667, 0.6667, 0.1259], ["C", 0.8333, 0.0, 0.1259], ["C", 0.6667, 0.1667, 0.1259], ["C", 0.8333, 0.5, 0.1259], ["C", 0.0, 0.8333, 0.1259], ["C", 0.0, 0.3333, 0.1259], ["Si", 0.1667, 0.6667, 0.1678], ["Si", 0.3333, 0.0, 0.1678], ["Si", 0.1667, 0.1667, 0.1678], ["Si", 0.3333, 0.5, 0.1678], ["Si", 0.5, 0.8333, 0.1678], ["Si", 0.5, 0.3333, 0.1678], ["Si", 0.6667, 0.6667, 0.1678], ["Si", 0.8333, 0.0, 0.1678], ["Si", 0.6667, 0.1667, 0.1678], ["Si", 0.8333, 0.5, 0.1678], ["Si", 0.0, 0.8333, 0.1678], ["Si", 0.0, 0.3333, 0.1678], ["C", 1.0, 0.5, 0.1817], ["C", 0.1667, 0.8333, 0.1817], ["C", 0.0, 0.0, 0.1817], ["C", 0.1667, 0.3333, 0.1817], ["C", 0.3333, 0.6667, 0.1817], ["C", 0.3333, 0.1667, 0.1817], ["C", 0.5, 0.5, 0.1817], ["C", 0.6667, 0.8333, 0.1817], ["C", 0.5, 1.0, 0.1817], ["C", 0.6667, 0.3333, 0.1817], ["C", 0.8333, 0.6667, 0.1817], ["C", 0.8333, 0.1667, 0.1817], ["Si", 1.0, 0.5, 0.2237], ["Si", 0.1667, 0.8333, 0.2237], ["Si", 0.0, 0.0, 0.2237], ["Si", 0.1667, 0.3333, 0.2237], ["Si", 0.3333, 0.6667, 0.2237], ["Si", 0.3333, 0.1667, 0.2237], ["Si", 0.5, 0.5, 0.2237], ["Si", 0.6667, 0.8333, 0.2237], ["Si", 0.5, 1.0, 0.2237], ["Si", 0.6667, 0.3333, 0.2237], ["Si", 0.8333, 0.6667, 0.2237], ["Si", 0.8333, 0.1667, 0.2237], ["C", 0.1667, 0.6667, 0.2377], ["C", 0.3333, 0.0, 0.2377], ["C", 0.1667, 0.1667, 0.2377], ["C", 0.3333, 0.5, 0.2377], ["C", 0.5, 0.8333, 0.2377], ["C", 0.5, 0.3333, 0.2377], ["C", 0.6667, 0.6667, 0.2377], ["C", 0.8333, 0.0, 0.2377], ["C", 0.6667, 0.1667, 0.2377], ["C", 0.8333, 0.5, 0.2377], ["C", 0.0, 0.8333, 0.2377], ["C", 0.0, 0.3333, 0.2377], ["H", 0.1667, 0.6667, 0.2615], ["H", 0.3333, 0.0, 0.2615], ["H", 0.1667, 0.1667, 0.2615], ["H", 0.3333, 0.5, 0.2615], ["H", 0.5, 0.8333, 0.2615], ["H", 0.5, 0.3333, 0.2615], ["H", 0.6667, 0.6667, 0.2615], ["H", 0.8333, 0.0, 0.2615], ["H", 0.6667, 0.1667, 0.2615], ["H", 0.8333, 0.5, 0.2615], ["H", 0.0, 0.8333, 0.2615], ["H", 0.0, 0.3333, 0.2615], ["O", 0.9836, 0.3099, 0.8069], ["Ti", 0.7866, 0.5717, 0.7711], ["O", 0.9895, 0.3134, 0.6919], ["Ti", 0.6743, 0.5067, 0.6713], ["O", 0.7738, 0.4603, 0.6973], ["Sc", 0.4707, 0.9839, 0.6898], ["O", 0.3177, 0.1843, 0.7988], ["O", 0.6764, 0.6678, 0.6909], ["O", 0.6734, 0.3341, 0.9624], ["O", 0.6992, 0.9934, 0.9092], ["O", 0.2354, 0.4532, 0.9106], ["O", 0.1467, 0.1493, 0.6892], ["Ti", 0.8763, 0.8356, 0.8232], ["O", 0.3579, 0.4759, 0.812], ["O", 0.3114, 0.1546, 0.6455], ["O", 0.4774, 0.0374, 0.9102], ["Ti", 0.4337, 0.4904, 0.9055], ["Ti", 0.1638, 0.9849, 0.6705], ["O", 0.8979, 0.3355, 0.9094], ["O", 0.2608, 0.9468, 0.6986], ["O", 0.3486, 0.6645, 0.9658], ["O", 0.5875, 0.831, 0.8327], ["O", 0.0057, 0.0202, 0.9634], ["O", 0.2154, 0.8348, 0.8733], ["O", 0.4874, 0.8245, 0.7009], ["Ti", 0.9628, 0.1377, 0.8299], ["O", 0.1118, 0.4981, 0.8606], ["O", 0.9038, 0.6725, 0.7436], ["Sc", 0.0535, 0.6479, 0.8548], ["O", 0.2157, 0.0052, 0.9131], ["O", 0.4997, 0.4923, 0.6455], ["O", 0.8455, 0.9928, 0.6915], ["O", 0.5029, 0.3523, 0.6946], ["O", 0.1128, 0.6362, 0.7045], ["Sc", 0.7139, 0.8343, 0.8809], ["O", 0.6761, 0.3551, 0.6446], ["O", 0.5298, 0.7005, 0.9128], ["O", 0.5211, 0.5316, 0.963], ["Ti", 0.8264, 0.8336, 0.6733], ["O", 0.3418, 0.1647, 0.8592], ["Sc", 0.8179, 0.3183, 0.6717], ["Ti", 0.1945, 0.5343, 0.9429], ["O", 0.8165, 0.6611, 0.645], ["O", 0.6722, 0.1811, 0.8053], ["O", 0.8472, 0.1942, 0.8549], ["O", 0.9916, 0.4852, 0.6455], ["Ti", 0.6874, 0.6796, 0.9405], ["O", 0.6507, 0.3196, 0.9014], ["Ti", 0.5608, 0.99, 0.8234], ["Ti", 0.8371, 0.3457, 0.8186], ["Ti", 0.5979, 0.296, 0.7198], ["O", 0.4978, 0.001, 0.9643], ["O", 0.1837, 0.8301, 0.7549], ["Ti", 0.3443, 0.022, 0.8791], ["O", 0.9378, 0.005, 0.8017], ["O", 0.8247, 0.8451, 0.9183], ["O", 0.3311, 0.1623, 0.9656], ["Sc", 0.1946, 0.8367, 0.796], ["O", 0.6344, 0.398, 0.758], ["O", 0.8335, 0.1469, 0.9635], ["O", 0.0185, 0.5046, 0.9619], ["O", 0.8873, 0.9659, 0.855], ["Sc", 0.3233, 0.331, 0.6732], ["O", 0.0112, 0.1465, 0.9131], ["O", 0.3869, 0.3056, 0.9174], ["O", 0.9781, 0.6508, 0.9062], ["O", 0.8229, 0.6556, 0.9631], ["O", 0.5296, 0.0516, 0.8577], ["Sc", 0.0432, 0.3212, 0.8848], ["O", 0.3227, 0.4982, 0.692], ["Sc", 0.5001, 0.1993, 0.7823], ["O", 0.6524, 0.1819, 0.6991], ["O", 0.7372, 0.6908, 0.7958], ["Sc", 0.7019, 0.1681, 0.8889], ["Sc", 0.6604, 0.467, 0.8668], ["O", 0.18, 0.3552, 0.9637], ["Ti", 0.1436, 0.8027, 0.9211], ["O", 0.4713, 0.1388, 0.742], ["Sc", 0.4951, 0.2018, 0.9364], ["Sc", 0.1776, 0.4801, 0.8202], ["Ti", 0.0891, 0.7717, 0.7196], ["Sc", 0.4921, 0.6852, 0.6759], ["O", 0.7306, 0.686, 0.8538], ["O", 0.5552, 0.3995, 0.826], ["O", 0.9874, 0.9905, 0.6446], ["Ti", 0.987, 0.1586, 0.6741], ["O", 0.2604, 0.7184, 0.9215], ["O", 0.1561, 0.3236, 0.6452], ["O", 0.1594, 0.8519, 0.6438], ["O", 0.6557, 0.5527, 0.9105], ["O", 0.8432, 0.1693, 0.645], ["O", 0.9911, 0.8409, 0.6917], ["Sc", 0.1573, 0.5183, 0.6761], ["Ti", 0.8582, 0.0276, 0.9365], ["O", 0.4953, 0.0007, 0.6463], ["O", 0.6707, 0.821, 0.6453], ["Sc", 0.1882, 0.1678, 0.9353], ["O", 0.4548, 0.4854, 0.8671], ["O", 0.8708, 0.4867, 0.7929], ["Ti", 0.3496, 0.2958, 0.8296], ["O", 0.1504, 0.8239, 0.9623], ["O", 0.0219, 0.7996, 0.825], ["O", 0.1689, 0.6601, 0.8158], ["O", 0.142, 0.2586, 0.845], ["Sc", 0.5584, 0.6196, 0.8232], ["O", 0.411, 0.966, 0.8022], ["Sc", 0.8317, 0.4612, 0.9286], ["O", 0.8352, 0.4603, 0.8511], ["O", 0.6722, 0.8426, 0.9635], ["O", 0.3249, 0.6569, 0.6459], ["Sc", 0.4898, 0.8607, 0.933]]}, "definitions": "The barrier for holes is the channel's valence edge less the insulator's, and that for electrons is the insulator's conduction edge less the channel's. By our own rule, the glass's valence edge passes over one filled level for every 20 anions, which in oxides usually puts it 0.2 to 0.7 eV under the highest, and with nitrogen can put it further. Its conduction edge passes over up to as many empty levels that are spread over fewer than ten atoms.", "run_times": ["r²SCAN and HSE06 on the channel's crystal (8 atoms): 8 s on 16 vCPUs (Intel Xeon).", "melt, quench and vibrations of the glass with PET-MAD, 6 runs (110 atoms): 2,311 to 3,301 s each on 4 vCPUs (AMD EPYC).", "r²SCAN relaxation of the glass in the DFT code, 6 runs (110 atoms): 186 to 826 s each on 16 vCPUs (AMD EPYC, Intel Xeon).", "levels of the glass in the DFT code, once with HSE06 and twice with dielectric-dependent PBE0, 6 runs (110 atoms): 238 to 871 s each on 16 vCPUs (AMD EPYC, Intel Xeon).", "melt and quench of the insulator on the channel with PET-MAD, 10 runs (279 atoms): 849 to 1,661 s each on 16 vCPUs (AMD EPYC, Intel Xeon).", "r²SCAN relaxation of the stack in the DFT code, 10 runs (375 atoms): 186 to 400 s each on 16 vCPUs (AMD EPYC, Intel Xeon)."]}